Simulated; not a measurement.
{"title": "Diffusion of K through ScAl, by Sc vacancies", "series": ["Guests in ScAl, on the Sc site", "K in intermetallic compounds, on a host atom's site"], "method": "Plane-wave PAW DFT in our DFT code, in a neutral periodic cell of the ideal crystal, of fixed size, at 0 K, with no zero-point energy or spin–orbit coupling. The learned potential PET-OMat-S 1.0 proposed starting structures, and gives none of the values. r²SCAN relaxed them with quicker settings: a 2×2×2 k-mesh, a smearing of 0.2 eV, coarser grids, larger cores for a host's late metals, and plane waves that fade out around 390 eV. r²SCAN's energies are single points at those structures, on a 5×5×5 mesh (interpolated from a coarser one) with that cutoff at 390 eV and a search for lower electronic and magnetic states, and are extrapolated from a smearing of 0.1 eV to none. PBEsol, RPBE and optB86b-vdW gave single points on the coarse mesh, with spin only where r²SCAN has moments and with those structures stretched to each one's own lattice, and take r²SCAN's correction for the mesh.", "search": "The potential found 6 forms and tried 30 paths between them. r²SCAN then made 9 relaxations, screened the saddles that could matter by single points, and made 5 climbing-image elastic bands, from bent starts. No saddle's vibrations were calculated. The search allows one vacancy, within 6.1 Å of the guest, and at most one host atom on a wrong site, so it leaves out clusters of vacancies. This is diffusion through the perfect lattice, while in a real film grain boundaries are often much faster.", "definitions": "The migration barrier is the highest saddle of the lowest path found on which the guest can travel without end, over the defect's lowest form. The pair has to travel as a whole, so the vacancy must also get round the guest, or leave it and come back. A binding energy is positive where the two attract. The activation energies are the highest saddle over the lone guest on its site, with and without the cost of making the vacancy, and hold at low temperature while few guests are paired. But where a vacancy costs less than the binding energy, most guests on these sites are paired in equilibrium, so the one with equilibrium vacancies counts from the pair, and equals the migration barrier. Clusters aren't allowed for. A guest that prefers another sort of site has to pay that difference too. A removed host atom goes to a reservoir at either of two limits. Each is where the host meets that pure element (hexagonal close-packed Sc; face-centred cubic Al) or, if that comes first, where the other element's vacancies cost nothing. Each method has its own limits, which are named as in r²SCAN. These are outer bounds, which ignore antisites, the host's other compounds and any that the guest would form. A relaxation volume is by how much the defect would swell a free crystal, and directions are on the conventional cell's three axes.", "known_errors": "Against measurements, the main method's activation energies with equilibrium vacancies, taken at a pure element's chemical potential or midway between the two and not at these records' narrower limits, were 51% off on average (2.25 eV, and at worst 101% too high, for Mo in MoSi₂) for 10 cases in TiC, ZrC, NbC, NiAl, MoSi₂, TiSi₂, CoSi₂ and TiN, and 9 were too high. That misses our mark for the values. The other functionals erred alike. The cell's size and the search's limits explain a part. The rest, which wasn't tested, is probably that real samples are off stoichiometry, and diffuse by clusters of defects or along boundaries. So diffusion in a real film may be many decades faster. The barrier wasn't checked apart from the other terms. In tests, a final mesh 1.6 times as dense moved 9 barriers by 0.01 eV on average (0.4% of their size, and 0.03 eV at most), and 21 vacancies' formation energies by 0.03 eV on average (1.4% of their size, and 0.13 eV at most). Cells of twice the size moved 14 barriers by 0.09 eV on average (3.0% of their size, and 0.39 eV at most), and 12 vacancies' formation energies by 0.07 eV on average (2.3% of their size, and 0.29 eV at most). VASP in our DFT code's place moved 7 barriers by 0.01 eV on average (0.3% of their size, and 0.02 eV at most), and 4 vacancies' formation energies by 0.01 eV on average (0.3% of their size, and 0.02 eV at most). The search can miss a lower path or form. Of 53 routes that a test searched again, twice as hard and with other potentials, 4 ended with a saddle or a resting form over 0.1 eV lower, and 2 with one that much higher, by up to 23% of the barrier. Binding energies are less sure in proportion. The denser mesh moved 7 of them by 0.03 eV on average (9% of their size, and 0.06 eV at most), and the larger cells moved 10 by 0.04 eV (10%, and 0.14 eV at most).", "doubts": ["Some of these results are doubtful; see the notes after them."], "host": {"name": "ScAl", "structure": "CsCl type", "space_group": "Pm-3m (221)", "r²SCAN lattice constants, Å": [3.371, 3.371, 3.371], "r²SCAN bulk modulus, GPa": 81, "supercell": "108 sites, at least 14.3 Å from their images", "formation energy, eV per atom": {"r²SCAN": -0.49, "PBEsol": -0.47, "RPBE": -0.43, "optB86b-vdW": -0.48}, "r²SCAN mean Bader charges, e": {"Sc": 1.28, "Al": -1.28}, "r²SCAN chemical potentials, in eV from the pure elements'": {"Sc-rich": {"Sc": 0.0, "Al": -0.98}, "Al-rich": {"Sc": -0.98, "Al": 0.0}}}, "values": {"migration barrier, eV": {"r²SCAN": 1.96, "PBEsol": 1.92, "RPBE": 1.69, "optB86b-vdW": 1.82}, "vacancy's formation energy, eV": {"against pure Sc": {"r²SCAN": 1.25, "PBEsol": 1.28, "RPBE": 1.04, "optB86b-vdW": 1.15}, "Sc-rich": {"r²SCAN": 1.25, "PBEsol": 1.28, "RPBE": 1.04, "optB86b-vdW": 1.15}, "Al-rich": {"r²SCAN": 0.26, "PBEsol": 0.35, "RPBE": 0.17, "optB86b-vdW": 0.2}}, "activation energy with equilibrium vacancies, eV": {"Sc-rich": {"r²SCAN": 2.98, "PBEsol": 3.04, "RPBE": 2.53, "optB86b-vdW": 2.8}, "Al-rich": {"r²SCAN": 2.0, "PBEsol": 2.11, "RPBE": 1.69, "optB86b-vdW": 1.85}}, "binding energy of the lowest pair, eV": {"r²SCAN": 0.22, "PBEsol": 0.17, "RPBE": 0.19, "optB86b-vdW": 0.16}, "activation energy at a fixed concentration of vacancies, eV": {"r²SCAN": 1.74, "PBEsol": 1.76, "RPBE": 1.5, "optB86b-vdW": 1.65}, "r²SCAN binding energy of a pair 5.84 Å apart, eV": 0.22, "the path's highest hop that moves the guest": {"in which": "the guest moves 3.7 Å", "its top over the lowest pair, eV": {"r²SCAN": 1.29, "PBEsol": 1.22, "RPBE": 1.05, "optB86b-vdW": 1.16}}, "directions": "That barrier is for travel in all three dimensions.", "agreement": "r²SCAN, PBEsol, RPBE and optB86b-vdW put the migration barrier from 1.69 to 1.96 eV, a spread of 14% of r²SCAN's value."}, "rates": {"about": "Each is log₁₀ of a rate in s⁻¹, as ν exp(−E/kT) with that functional's energy. ν is 3.8 THz, the frequency in a sine-shaped well of the limiting hop's r²SCAN height, length and mass. That leaves out the entropy and the number of equivalent hops, which can add two or more decades, and an error of 0.1 eV is 0.75 decades at 400 °C.", "one pair's passages over the highest saddle": {"100 °C": {"r²SCAN": -13.9, "PBEsol": -13.4, "RPBE": -10.3, "optB86b-vdW": -12.0}, "400 °C": {"r²SCAN": -2.1, "PBEsol": -1.8, "RPBE": -0.1, "optB86b-vdW": -1.0}, "800 °C": {"r²SCAN": 3.4, "PBEsol": 3.5, "RPBE": 4.6, "optB86b-vdW": 4.0}}}, "the lowest form, in r²SCAN": {"form": "The guest is on a site of Sc, 0.1 Å from its centre. Empty site: Sc (5.7 Å from the guest).", "guest's nearest atoms' distances, Å": {"Al": [3.07, 3.07, 3.07, 3.15, 3.15, 3.15, 3.21, 3.33], "Sc": [3.27, 3.28, 3.28, 3.34, 3.35, 3.35]}, "guest's Bader charge, e": 0.54, "guest's Bader volume, Å³": 16.3, "guest's moment, μB": 0.0, "relaxation volume, Å³": 4.4, "atoms around the guest (x y z from it, Å)": "Al 1.88 1.72 1.71; Al -1.71 -1.88 1.72; Al -1.72 1.71 -1.88; Al -1.75 -1.86 -1.85; Al 1.85 1.75 -1.85; Al 1.85 -1.85 1.75; Al 1.86 -1.86 -1.85; Sc 0.00 0.01 3.27; Sc -0.01 3.28 0.00; Sc -3.28 0.00 0.01; Al -1.92 1.92 1.92; Sc 0.09 -0.09 -3.34; Sc 3.35 -0.09 -0.09; Sc 0.09 -3.35 -0.08"}, "the highest saddle, in r²SCAN": {"on a hop in which": "an atom of Sc moves 3.59 Å", "that atom's nearest atoms' distances, Å": {"Al": [2.71, 2.71, 2.73, 2.73]}, "guest's nearest atoms' distances, Å": {"Al": [3.0, 3.0, 3.09, 3.09, 3.13, 3.13, 3.14, 3.14], "Sc": [3.13, 3.2, 3.37, 3.37, 3.38, 3.82]}, "guest's Bader charge, e": 0.53, "guest's Bader volume, Å³": 16.0, "guest's moment, μB": 0.0, "relaxation volume, Å³": 14.5, "atoms around the guest (x y z from it, Å)": "Al 2.06 1.51 -1.58; Al 2.06 -1.51 -1.58; Al -1.72 -1.94 1.68; Al -1.72 1.94 1.67; Sc -0.02 0.00 3.13; Al -1.72 1.68 -2.01; Al -1.73 -1.68 -2.01; Al 1.66 2.03 1.72; Al 1.65 -2.04 1.72; Sc -3.20 0.00 -0.06; Sc 0.04 3.36 -0.25; Sc 0.04 -3.36 -0.25; Sc 0.25 0.00 -3.37"}, "path": {"about": "Energies here are r²SCAN's with the quicker settings, over form A, which is the lowest with the final ones. These hops can be repeated without end, and each round advances the guest by 1.95 Å along [1 1 1] on average.", "forms": {"A": {"energy, eV": 0.0, "form": "The guest is on a site of Sc, 0.1 Å from its centre. Empty site: Sc (5.7 Å from the guest)."}, "B": {"energy, eV": 0.15, "form": "The guest is on a site of Sc, 0.04 Å from its centre. Empty site: Sc (4.7 Å from the guest)."}, "C": {"energy, eV": 0.52, "form": "The guest is on a site of Sc, 0.16 Å from its centre. Empty site: Sc (3.5 Å from the guest)."}}, "hops": [{"from": "A", "to": "B", "in which": "an atom of Sc moves 3.63 Å", "top, eV": 1.62}, {"from": "B", "to": "C", "in which": "an atom of Sc moves 3.59 Å", "top, eV": 1.87}, {"from": "C", "to": "C", "in which": "the guest moves 3.7 Å", "top, eV": 1.2}, {"from": "C", "to": "B", "in which": "an atom of Sc moves 3.59 Å", "top, eV": 1.87}, {"from": "B", "to": "A", "in which": "an atom of Sc moves 3.63 Å", "top, eV": 1.62}]}, "notes_on_the_results": {"doubts": ["With the highest saddle the whole cell distorts (its far half by 0.17 Å), so that energy may depend much on the cell's size.", "In r²SCAN the guest and a vacancy on the Sc sites still attract by 0.22 eV when 5.84 Å apart. If that comes from the cell's size, that site's solution, binding and activation energies are off by up to as much.", "A host atom's hop limits the path, and atoms can take wrong sites well under its top. Cycles with two host atoms on wrong sites weren't tried, so the barrier is an upper bound."]}, "run_times": ["r²SCAN relaxation of the perfect supercell, in our DFT code (108 atoms): 83 s on 16 vCPUs (AMD EPYC).", "r²SCAN single points at the full cutoff, on the fine mesh with a search for lower electronic states, and on the coarse mesh, in our DFT code, 7 runs (107 to 108 atoms): 26 to 32 s each on one H100.", "single points in PBEsol, RPBE, optB86b-vdW, in our DFT code, 4 runs (107 to 108 atoms): 11 to 23 s each on one H100.", "relaxations of a reference crystal or molecule in each functional, in our DFT code, 8 runs (1 to 2 atoms): 5 to 22 s each on 8 vCPUs (AMD EPYC, Intel Xeon).", "a search for forms and paths with the learned potential PET-OMat-S 1.0, which only proposes structures (107 atoms): 343 s on 8 vCPUs (AMD EPYC).", "a stretch of the search for the lowest path, which is many r²SCAN relaxations and elastic bands, in our DFT code (107 atoms): 141 s on one H100.", "a search for single sites' forms with the learned potential PET-OMat-S 1.0, which only proposes structures, 2 runs (107 to 108 atoms): 38 to 115 s each on 4 vCPUs (AMD EPYC, Intel Xeon).", "r²SCAN relaxations of one site, in our DFT code, 2 runs (107 to 108 atoms): 67 to 159 s each on 8 vCPUs (AMD EPYC, AMD EPYC 9755)."]}